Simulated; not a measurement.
{"material": "amorphous Si₃N₄ on AlGaAs₂", "family": "amorphous insulators on silicon, germanium and other cubic channels", "design": {"channel": "AlGaAs2", "host": "Si", "guest": null, "share": 0.1, "nitrogen": 1}, "what": "one periodic stack of amorphous Si₃N₄ and AlGaAs₂(001), with two interfaces", "formula": "Al24Ga24As40N108Si75", "method": "A stack is periodic, with two abrupt interfaces on AlGaAs₂(001), and has no native oxide, interlayer, hydrogen or fixed charge. Both of the channel's faces end in Al and Ga. The insulator has just enough extra anions to take the electrons of the faces' cut bonds. The channel is an unstrained, ordered cell of eight atoms, and not a random alloy. The insulator was melted and quenched between the faces by the learned potential PET-MAD, with every mass set to 25 u, under restraints that keep the channel whole, its back bonds free of anions, the anions apart and the film unpolarised. Then r²SCAN relaxed it for up to about eight steps at one k-point, with the channel's inner planes held, and lined up the two sides by the potentials at their atoms. The insulator's edges are medians over 4 cells of the glass alone, which PET-MAD quenched and r²SCAN relaxed. They are from PBE0 with 1/ε∞ of exact exchange, in one snapshot of PET-MAD's zero-point and 300 K vibrations. The channel's edges are HSE06's at r²SCAN's lattice, with the valence edge raised as spin–orbit coupling raises r²SCAN's. The code is our DFT code, but for the channel's lattice and spin–orbit shift and the glass's ε∞, which are VASP's.", "check_against_measurements": {"summary": "This method failed its check, against internal photoemission from one group on 12 channels and photoemission from seven groups on silicon. Between channels, a change in the insulator's conduction edge over the channel's valence edge was 0.68 eV off (root mean square), where 0.5 was allowed and predicting no change gives 0.70. A change of insulator was 0.69 eV off for electrons, against 0.64, and 0.87 for holes, against 0.92. Without silica, both were about twice as far off as predicting no change. Against internal photoemission, the conduction edges of insulators other than silica lay 0.5 eV too low on silicon, on average, and 0.5 eV too high on germanium. Barriers for holes were 0.7 eV too high on average, and Al₂O₃'s and HfO₂'s on silicon 0.9 to 2.3 eV too high. Nine of the alloy channels weren't compared, SiGe among them. The channel's gap, which the barrier for electrons subtracts, is unchecked, as are the density, the permittivity and the bonds.", "properties": {}}, "caveats": ["The potential feels no long-range field, and it sets where the ions near the interface end up, and so the interface's dipole. Melting eight pairs again in r²SCAN moved their mean barriers by up to 0.7 eV, and the standard errors leave that out.", "A stack has a gap if r²SCAN gives it over 0.3 eV at its one k-point. The others are averaged in, and the mean is unsound if they are the majority.", "By our own rule, a cell is partly crystallised if its cations' strongest Bragg peak is over half a perfect crystal's. Glassy ones have 0.15 to 0.4 of it, and some lie between.", "The hybrid's gaps of these glasses can miss those of real films by about 2 eV either way. Silica's is 9.9 eV against a measured 8.9 (Afanas'ev and Stesmans, 2000)."], "this_stack": {"electron_barrier_ev": null, "hole_barrier_ev": null, "r2scan_gap_at_one_k_point_ev": 0.031}, "mean_of_all_stacks": {"electron_barrier_ev": null, "hole_barrier_ev": null, "percent_with_a_gap": 30.0}, "partly_crystallised": false, "strongest_bragg_peak_of_the_cations": 0.171, "mean_atom_of_the_channel_faces": {"bonds_to_insulator_anions": 1.938, "bonds_to_insulator_cations": 0.438, "bonds_along_the_face": 0.0, "share_with_under_four_bonds": 0.125}, "largest_force_left_ev_angstrom": 0.054, "quench_ps": 13.8, "structure_from_learned_potential": {"lattice_angstrom": [[11.347, 0.0, 0.0], [0.0, 11.347, 0.0], [0.0, 0.0, 32.672]], "sites_fractional": [["Al", 0.0261, 0.0105, 0.4364], ["Ga", 0.3119, 0.2958, 0.4204], ["Al", 0.9793, 0.4629, 0.4541], ["Ga", 0.2559, 0.7751, 0.4348], ["Al", 0.5665, 0.9983, 0.4461], ["Ga", 0.7512, 0.2607, 0.4406], ["Al", 0.5116, 0.4967, 0.4395], ["Ga", 0.7433, 0.7004, 0.4252], ["As", 0.1248, 0.3791, 0.3971], ["As", 0.4007, 0.1153, 0.3937], ["As", 0.1272, 0.8797, 0.3872], ["As", 0.3772, 0.6294, 0.3964], ["As", 0.626, 0.3718, 0.3913], ["As", 0.8775, 0.1261, 0.3966], ["As", 0.6344, 0.8683, 0.3905], ["As", 0.9012, 0.6008, 0.3931], ["Al", 0.0024, 0.2515, 0.3506], ["Ga", 0.2601, 0.0071, 0.3482], ["Al", 0.002, 0.7463, 0.3482], ["Ga", 0.2474, 0.5071, 0.3508], ["Al", 0.505, 0.2481, 0.3475], ["Ga", 0.7551, 0.0025, 0.3492], ["Al", 0.4968, 0.752, 0.3487], ["Ga", 0.7541, 0.4952, 0.3491], ["As", 0.1246, 0.125, 0.3039], ["As", 0.3754, 0.375, 0.3039], ["As", 0.1246, 0.625, 0.3039], ["As", 0.3754, 0.875, 0.3039], ["As", 0.6246, 0.125, 0.3039], ["As", 0.8754, 0.375, 0.3039], ["As", 0.6246, 0.625, 0.3039], ["As", 0.8754, 0.875, 0.3039], ["Al", 0.0, 0.0, 0.2605], ["Ga", 0.25, 0.25, 0.2605], ["Al", 0.0, 0.5, 0.2605], ["Ga", 0.25, 0.75, 0.2605], ["Al", 0.5, 0.0, 0.2605], ["Ga", 0.75, 0.25, 0.2605], ["Al", 0.5, 0.5, 0.2605], ["Ga", 0.75, 0.75, 0.2605], ["As", 0.1246, 0.375, 0.2171], ["As", 0.3754, 0.125, 0.2171], ["As", 0.1246, 0.875, 0.2171], ["As", 0.3754, 0.625, 0.2171], ["As", 0.6246, 0.375, 0.2171], ["As", 0.8754, 0.125, 0.2171], ["As", 0.6246, 0.875, 0.2171], ["As", 0.8754, 0.625, 0.2171], ["Al", 0.0, 0.25, 0.1737], ["Ga", 0.25, 0.0, 0.1737], ["Al", 0.0, 0.75, 0.1737], ["Ga", 0.25, 0.5, 0.1737], ["Al", 0.5, 0.25, 0.1737], ["Ga", 0.75, 0.0, 0.1737], ["Al", 0.5, 0.75, 0.1737], ["Ga", 0.75, 0.5, 0.1737], ["As", 0.1246, 0.125, 0.1302], ["As", 0.3754, 0.375, 0.1302], ["As", 0.1246, 0.625, 0.1302], ["As", 0.3754, 0.875, 0.1302], ["As", 0.6246, 0.125, 0.1302], ["As", 0.8754, 0.375, 0.1302], ["As", 0.6246, 0.625, 0.1302], ["As", 0.8754, 0.875, 0.1302], ["Al", 0.0057, 0.9948, 0.0875], ["Ga", 0.2522, 0.2512, 0.0852], ["Al", 0.9902, 0.5082, 0.0851], ["Ga", 0.2513, 0.7483, 0.0886], ["Al", 0.4981, 0.0052, 0.0842], ["Ga", 0.7526, 0.2501, 0.0869], ["Al", 0.4958, 0.5034, 0.0882], ["Ga", 0.7492, 0.7575, 0.0841], ["As", 0.1203, 0.3809, 0.0467], ["As", 0.3828, 0.1399, 0.039], ["As", 0.1314, 0.8714, 0.0462], ["As", 0.3831, 0.637, 0.0458], ["As", 0.6209, 0.3773, 0.0494], ["As", 0.8931, 0.1288, 0.045], ["As", 0.6234, 0.8822, 0.0411], ["As", 0.8717, 0.6385, 0.0373], ["Al", 0.0057, 0.2602, 0.9981], ["Ga", 0.2753, 0.9796, 0.0042], ["Al", 0.0269, 0.7525, 0.9947], ["Ga", 0.2401, 0.5247, 0.0086], ["Al", 0.5245, 0.268, 0.9931], ["Ga", 0.7404, 0.0376, 0.0053], ["Al", 0.5033, 0.7544, 0.9909], ["Ga", 0.706, 0.5282, 0.0042], ["N", 0.459, 0.1193, 0.8402], ["N", 0.8811, 0.0425, 0.6734], ["Si", 0.2909, 0.4027, 0.6669], ["N", 0.1845, 0.0269, 0.9588], ["Si", 0.5929, 0.6057, 0.7789], ["N", 0.6433, 0.778, 0.8622], ["Si", 0.2291, 0.0018, 0.6695], ["N", 0.091, 0.4251, 0.8191], ["Si", 0.6404, 0.9781, 0.5924], ["Si", 0.1085, 0.7705, 0.6437], ["Si", 0.737, 0.0991, 0.5197], ["N", 0.1434, 0.8266, 0.8954], ["Si", 0.7501, 0.303, 0.9508], ["N", 0.7964, 0.2297, 0.5405], ["Si", 0.2427, 0.4414, 0.8318], ["N", 0.6982, 0.9884, 0.8221], ["N", 0.6386, 0.5901, 0.4543], ["N", 0.5386, 0.9533, 0.6252], ["Si", 0.8993, 0.227, 0.5798], ["N", 0.6581, 0.4778, 0.6011], ["Si", 0.3615, 0.4393, 0.5755], ["Si", 0.5536, 0.7161, 0.8991], ["N", 0.1517, 0.4608, 0.6521], ["Si", 0.367, 0.6995, 0.6041], ["N", 0.4411, 0.3647, 0.5436], ["Si", 0.2092, 0.211, 0.7879], ["N", 0.6374, 0.1296, 0.4775], ["Si", 0.7901, 0.0857, 0.7939], ["N", 0.1865, 0.8555, 0.6783], ["Si", 0.3994, 0.8388, 0.5101], ["Si", 0.7899, 0.4641, 0.8127], ["N", 0.4815, 0.7169, 0.4952], ["N", 0.6944, 0.4394, 0.9533], ["N", 0.9932, 0.8552, 0.6181], ["Si", 0.6636, 0.1045, 0.9316], ["Si", 0.8699, 0.7954, 0.588], ["N", 0.0492, 0.4813, 0.9077], ["N", 0.044, 0.5132, 0.5062], ["N", 0.1047, 0.2625, 0.7557], ["Si", 0.5105, 0.9624, 0.6735], ["Si", 0.1213, 0.0527, 0.5859], ["N", 0.0644, 0.0677, 0.8969], ["N", 0.2931, 0.3103, 0.8135], ["Si", 0.7607, 0.857, 0.8439], ["Si", 0.9888, 0.3421, 0.9261], ["Si", 0.4248, 0.2374, 0.8077], ["Si", 0.2227, 0.1434, 0.5027], ["N", 0.8823, 0.1406, 0.8328], ["N", 0.2107, 0.4596, 0.5693], ["Si", 0.8908, 0.6548, 0.8058], ["N", 0.0149, 0.5865, 0.5928], ["N", 0.6139, 0.0671, 0.5528], ["Si", 0.5386, 0.4264, 0.715], ["N", 0.2163, 0.0395, 0.6217], ["N", 0.206, 0.2955, 0.5081], ["Si", 0.5755, 0.3787, 0.8076], ["Si", 0.6397, 0.6941, 0.4915], ["N", 0.3797, 0.4181, 0.7125], ["Si", 0.1422, 0.9395, 0.4948], ["Si", 0.9845, 0.0172, 0.7175], ["Si", 0.4567, 0.9225, 0.9374], ["N", 0.5165, 0.2507, 0.712], ["Si", 0.8658, 0.2139, 0.6698], ["N", 0.9897, 0.3251, 0.554], ["Si", 0.5554, 0.4935, 0.9449], ["N", 0.9157, 0.7505, 0.5403], ["N", 0.522, 0.0611, 0.9236], ["Si", 0.1446, 0.5403, 0.9399], ["Si", 0.3412, 0.364, 0.9221], ["N", 0.8777, 0.8548, 0.8812], ["N", 0.4704, 0.649, 0.6453], ["N", 0.1601, 0.0659, 0.4632], ["Si", 0.1539, 0.8381, 0.7291], ["N", 0.8912, 0.3261, 0.9658], ["N", 0.2791, 0.5843, 0.8215], ["Si", 0.6351, 0.174, 0.7204], ["N", 0.6893, 0.1821, 0.7728], ["N", 0.1617, 0.6995, 0.7497], ["N", 0.2491, 0.8293, 0.8224], ["N", 0.7844, 0.9249, 0.6011], ["Si", 0.8744, 0.8078, 0.7543], ["Si", 0.1733, 0.9536, 0.805], ["N", 0.6415, 0.6659, 0.5448], ["N", 0.7084, 0.3535, 0.8362], ["N", 0.0019, 0.8769, 0.7331], ["N", 0.5169, 0.8297, 0.7027], ["N", 0.7626, 0.2557, 0.7048], ["Si", 0.8647, 0.9057, 0.9294], ["N", 0.8401, 0.7997, 0.8056], ["N", 0.8278, 0.9876, 0.5174], ["N", 0.8135, 0.2659, 0.6246], ["N", 0.116, 0.0724, 0.7018], ["N", 0.3063, 0.2061, 0.9101], ["N", 0.3432, 0.1663, 0.7618], ["N", 0.3784, 0.161, 0.5058], ["N", 0.5614, 0.5981, 0.985], ["Si", 0.1218, 0.2203, 0.7042], ["Si", 0.862, 0.3616, 0.5224], ["N", 0.5435, 0.5887, 0.7281], ["Si", 0.8739, 0.8565, 0.5005], ["Si", 0.921, 0.6052, 0.6348], ["Si", 0.1695, 0.1487, 0.9278], ["N", 0.4246, 0.5782, 0.5771], ["Si", 0.0281, 0.3882, 0.7699], ["N", 0.5518, 0.8064, 0.9387], ["Si", 0.3684, 0.3159, 0.5041], ["Si", 0.4921, 0.6744, 0.5452], ["N", 0.2363, 0.9418, 0.7566], ["N", 0.9289, 0.3283, 0.8783], ["N", 0.9838, 0.8736, 0.9572], ["N", 0.6339, 0.0408, 0.6973], ["Si", 0.5255, 0.5016, 0.6295], ["Si", 0.3665, 0.0157, 0.7445], ["N", 0.2567, 0.4552, 0.954], ["Si", 0.9953, 0.4557, 0.859], ["N", 0.7342, 0.2145, 0.9055], ["N", 0.9999, 0.2755, 0.6811], ["Si", 0.4054, 0.0972, 0.8903], ["N", 0.164, 0.0353, 0.5378], ["N", 0.3954, 0.8858, 0.9833], ["N", 0.8054, 0.6732, 0.6105], ["N", 0.019, 0.671, 0.6721], ["N", 0.4104, 0.7946, 0.5645], ["Si", 0.0997, 0.9406, 0.9283], ["N", 0.8764, 0.3743, 0.7782], ["N", 0.1616, 0.1025, 0.8191], ["N", 0.8796, 0.476, 0.6574], ["N", 0.4833, 0.9533, 0.4924], ["N", 0.0448, 0.6947, 0.8277], ["N", 0.0479, 0.477, 0.727], ["N", 0.2539, 0.2592, 0.6845], ["N", 0.5043, 0.9838, 0.7661], ["N", 0.0339, 0.9369, 0.8257], ["Si", 0.9105, 0.9847, 0.6226], ["Si", 0.418, 0.5638, 0.8564], ["Si", 0.0389, 0.6277, 0.7247], ["Si", 0.9579, 0.5953, 0.5413], ["N", 0.4711, 0.363, 0.9493], ["N", 0.2575, 0.837, 0.4892], ["N", 0.4194, 0.7327, 0.8662], ["N", 0.0943, 0.2588, 0.9499], ["Si", 0.7591, 0.3127, 0.7536], ["N", 0.7416, 0.8557, 0.7316], ["Si", 0.0172, 0.4261, 0.6771], ["Si", 0.7686, 0.9898, 0.7096], ["Si", 0.5404, 0.0023, 0.8179], ["N", 0.886, 0.5411, 0.8421], ["N", 0.8641, 0.0513, 0.7485], ["Si", 0.7309, 0.5778, 0.5727], ["Si", 0.5865, 0.8566, 0.7481], ["N", 0.8633, 0.3572, 0.4705], ["N", 0.5542, 0.7543, 0.7847], ["N", 0.6135, 0.4374, 0.6697], ["N", 0.9199, 0.6645, 0.7529], ["Si", 0.507, 0.6863, 0.6925], ["Si", 0.0233, 0.0771, 0.8456], ["Si", 0.5099, 0.0893, 0.5125], ["Si", 0.185, 0.6918, 0.8043], ["N", 0.5138, 0.5183, 0.8157], ["Si", 0.8071, 0.2544, 0.8614], ["N", 0.3727, 0.0169, 0.6921], ["N", 0.6654, 0.1872, 0.978], ["Si", 0.2874, 0.8333, 0.8726], ["Si", 0.7398, 0.4071, 0.6401], ["N", 0.0085, 0.8905, 0.4767], ["N", 0.3322, 0.4456, 0.8765], ["N", 0.7353, 0.5891, 0.7936], ["N", 0.3567, 0.9501, 0.8956], ["Si", 0.3736, 0.265, 0.7168], ["Si", 0.0235, 0.8167, 0.8572], ["Si", 0.153, 0.5461, 0.6069], ["N", 0.8318, 0.5066, 0.5426], ["N", 0.121, 0.6298, 0.9788], ["Si", 0.5195, 0.809, 0.832], ["N", 0.3901, 0.4191, 0.6279], ["N", 0.6329, 0.3998, 0.7584], ["N", 0.4025, 0.3827, 0.4584], ["N", 0.7586, 0.7796, 0.4768], ["N", 0.9779, 0.1006, 0.5973], ["Si", 0.1152, 0.3943, 0.5338], ["N", 0.5253, 0.569, 0.9004], ["N", 0.7592, 0.9917, 0.9466], ["N", 0.2192, 0.6866, 0.6176]]}, "structure_after_r2scan": {"lattice_angstrom": [[11.347, 0.0, 0.0], [0.0, 11.347, 0.0], [0.0, 0.0, 32.672]], "sites_fractional": [["Al", 0.0185, 0.011, 0.434], ["Ga", 0.299, 0.2916, 0.419], ["Al", 0.9677, 0.4636, 0.4525], ["Ga", 0.2475, 0.7734, 0.434], ["Al", 0.5482, 0.0051, 0.4426], ["Ga", 0.7406, 0.2576, 0.4401], ["Al", 0.5011, 0.4936, 0.437], ["Ga", 0.7299, 0.7037, 0.422], ["As", 0.1165, 0.3787, 0.3961], ["As", 0.3929, 0.1148, 0.3929], ["As", 0.1219, 0.8774, 0.3859], ["As", 0.3692, 0.6298, 0.395], ["As", 0.6228, 0.3692, 0.3899], ["As", 0.8703, 0.1256, 0.3955], ["As", 0.6266, 0.8719, 0.3891], ["As", 0.8929, 0.6028, 0.393], ["Al", 0.9983, 0.2494, 0.35], ["Ga", 0.2567, 0.0039, 0.3475], ["Al", 0.9976, 0.7433, 0.3475], ["Ga", 0.2435, 0.5038, 0.35], ["Al", 0.501, 0.2458, 0.3468], ["Ga", 0.7524, 0.0012, 0.3481], ["Al", 0.494, 0.7502, 0.3482], ["Ga", 0.7517, 0.4946, 0.3487], ["As", 0.1246, 0.125, 0.3039], ["As", 0.3754, 0.375, 0.3039], ["As", 0.1246, 0.625, 0.3039], ["As", 0.3754, 0.875, 0.3039], ["As", 0.6246, 0.125, 0.3039], ["As", 0.8754, 0.375, 0.3039], ["As", 0.6246, 0.625, 0.3039], ["As", 0.8754, 0.875, 0.3039], ["Al", 0.0, 0.0, 0.2605], ["Ga", 0.25, 0.25, 0.2605], ["Al", 0.0, 0.5, 0.2605], ["Ga", 0.25, 0.75, 0.2605], ["Al", 0.5, 0.0, 0.2605], ["Ga", 0.75, 0.25, 0.2605], ["Al", 0.5, 0.5, 0.2605], ["Ga", 0.75, 0.75, 0.2605], ["As", 0.1246, 0.375, 0.2171], ["As", 0.3754, 0.125, 0.2171], ["As", 0.1246, 0.875, 0.2171], ["As", 0.3754, 0.625, 0.2171], ["As", 0.6246, 0.375, 0.2171], ["As", 0.8754, 0.125, 0.2171], ["As", 0.6246, 0.875, 0.2171], ["As", 0.8754, 0.625, 0.2171], ["Al", 0.0, 0.25, 0.1737], ["Ga", 0.25, 0.0, 0.1737], ["Al", 0.0, 0.75, 0.1737], ["Ga", 0.25, 0.5, 0.1737], ["Al", 0.5, 0.25, 0.1737], ["Ga", 0.75, 0.0, 0.1737], ["Al", 0.5, 0.75, 0.1737], ["Ga", 0.75, 0.5, 0.1737], ["As", 0.1246, 0.125, 0.1302], ["As", 0.3754, 0.375, 0.1302], ["As", 0.1246, 0.625, 0.1302], ["As", 0.3754, 0.875, 0.1302], ["As", 0.6246, 0.125, 0.1302], ["As", 0.8754, 0.375, 0.1302], ["As", 0.6246, 0.625, 0.1302], ["As", 0.8754, 0.875, 0.1302], ["Al", 0.0031, 0.9964, 0.0868], ["Ga", 0.2484, 0.2534, 0.0854], ["Al", 0.9864, 0.5089, 0.0842], ["Ga", 0.236, 0.7658, 0.0909], ["Al", 0.495, 0.0083, 0.0834], ["Ga", 0.7553, 0.2469, 0.0872], ["Al", 0.5021, 0.4952, 0.0891], ["Ga", 0.7474, 0.7581, 0.0845], ["As", 0.1128, 0.3781, 0.0451], ["As", 0.3742, 0.1401, 0.038], ["As", 0.1243, 0.8712, 0.0424], ["As", 0.4047, 0.6033, 0.0336], ["As", 0.618, 0.3666, 0.0487], ["As", 0.8886, 0.1272, 0.0425], ["As", 0.6211, 0.8827, 0.0406], ["As", 0.8631, 0.6373, 0.0359], ["Al", 0.9915, 0.2631, 0.9956], ["Ga", 0.2681, 0.9824, 0.0014], ["Al", 0.0154, 0.7487, 0.9919], ["Ga", 0.2301, 0.514, 0.0048], ["Al", 0.5094, 0.2636, 0.992], ["Ga", 0.7323, 0.0401, 0.0033], ["Al", 0.4992, 0.7696, 0.989], ["Ga", 0.6953, 0.522, 0.0057], ["N", 0.4408, 0.1161, 0.8373], ["N", 0.8642, 0.0422, 0.6708], ["Si", 0.2754, 0.401, 0.6647], ["N", 0.172, 0.0255, 0.9564], ["Si", 0.5765, 0.604, 0.7769], ["N", 0.6277, 0.773, 0.8591], ["Si", 0.2134, 0.9996, 0.668], ["N", 0.0752, 0.4247, 0.8163], ["Si", 0.6265, 0.9776, 0.591], ["Si", 0.094, 0.7698, 0.6419], ["Si", 0.7223, 0.0998, 0.5174], ["N", 0.1292, 0.8265, 0.8929], ["Si", 0.7337, 0.3084, 0.9497], ["N", 0.786, 0.2269, 0.5374], ["Si", 0.2269, 0.4404, 0.8297], ["N", 0.6818, 0.9852, 0.8196], ["N", 0.6235, 0.5933, 0.4502], ["N", 0.5231, 0.9523, 0.623], ["Si", 0.8867, 0.2264, 0.5782], ["N", 0.6433, 0.476, 0.5994], ["Si", 0.3475, 0.4409, 0.5734], ["Si", 0.5396, 0.7138, 0.8969], ["N", 0.1368, 0.4582, 0.6492], ["Si", 0.3528, 0.6995, 0.6022], ["N", 0.4278, 0.3691, 0.5406], ["Si", 0.1919, 0.2106, 0.7858], ["N", 0.6242, 0.1312, 0.4749], ["Si", 0.7738, 0.0843, 0.7923], ["N", 0.1715, 0.8534, 0.6766], ["Si", 0.3881, 0.8411, 0.5086], ["Si", 0.7753, 0.4635, 0.8103], ["N", 0.4711, 0.7207, 0.4927], ["N", 0.6743, 0.4462, 0.9532], ["N", 0.9783, 0.8542, 0.6158], ["Si", 0.6508, 0.1074, 0.93], ["Si", 0.8561, 0.7949, 0.5859], ["N", 0.0349, 0.4818, 0.9048], ["N", 0.0307, 0.5131, 0.5039], ["N", 0.088, 0.2609, 0.753], ["Si", 0.4953, 0.9622, 0.6717], ["Si", 0.1086, 0.0528, 0.5842], ["N", 0.049, 0.065, 0.8951], ["N", 0.2775, 0.3122, 0.8094], ["Si", 0.7448, 0.8546, 0.8419], ["Si", 0.9731, 0.3436, 0.9237], ["Si", 0.4084, 0.2369, 0.8061], ["Si", 0.2105, 0.1448, 0.5009], ["N", 0.8657, 0.1396, 0.8309], ["N", 0.197, 0.4594, 0.5668], ["Si", 0.8767, 0.6548, 0.8036], ["N", 0.0004, 0.585, 0.5903], ["N", 0.6012, 0.0641, 0.55], ["Si", 0.5226, 0.4247, 0.7135], ["N", 0.2034, 0.0334, 0.6194], ["N", 0.1931, 0.2973, 0.5047], ["Si", 0.5598, 0.3784, 0.8067], ["Si", 0.6277, 0.6927, 0.4896], ["N", 0.3633, 0.4169, 0.7097], ["Si", 0.1319, 0.941, 0.4933], ["Si", 0.9679, 0.0155, 0.7153], ["Si", 0.4478, 0.9227, 0.9344], ["N", 0.4997, 0.2511, 0.7099], ["Si", 0.8493, 0.2129, 0.6681], ["N", 0.9768, 0.3238, 0.5513], ["Si", 0.5318, 0.4903, 0.9451], ["N", 0.9024, 0.7503, 0.5379], ["N", 0.5106, 0.0611, 0.9201], ["Si", 0.1312, 0.5391, 0.9371], ["Si", 0.3255, 0.3584, 0.9194], ["N", 0.8619, 0.8536, 0.879], ["N", 0.4563, 0.6468, 0.6428], ["N", 0.1505, 0.0668, 0.4609], ["Si", 0.1371, 0.837, 0.7276], ["N", 0.8755, 0.3319, 0.9637], ["N", 0.2632, 0.5835, 0.8202], ["Si", 0.6173, 0.1726, 0.7185], ["N", 0.6731, 0.1794, 0.7702], ["N", 0.1449, 0.6982, 0.7479], ["N", 0.235, 0.8289, 0.8202], ["N", 0.7713, 0.9255, 0.5976], ["Si", 0.857, 0.8065, 0.752], ["Si", 0.1573, 0.9534, 0.8034], ["N", 0.6275, 0.6613, 0.5419], ["N", 0.694, 0.3524, 0.8335], ["N", 0.9845, 0.8749, 0.7302], ["N", 0.5027, 0.828, 0.6997], ["N", 0.745, 0.2559, 0.7023], ["Si", 0.8511, 0.9058, 0.9273], ["N", 0.823, 0.7984, 0.803], ["N", 0.8109, 0.9857, 0.5118], ["N", 0.7987, 0.2642, 0.6221], ["N", 0.0985, 0.0707, 0.6985], ["N", 0.2901, 0.203, 0.9069], ["N", 0.3267, 0.1649, 0.7596], ["N", 0.366, 0.1637, 0.5037], ["N", 0.5274, 0.597, 0.9896], ["Si", 0.1055, 0.2185, 0.7018], ["Si", 0.8496, 0.3616, 0.5204], ["N", 0.5273, 0.5863, 0.7259], ["Si", 0.863, 0.8533, 0.4982], ["Si", 0.9064, 0.6043, 0.6326], ["Si", 0.1533, 0.1471, 0.9258], ["N", 0.4067, 0.5806, 0.5734], ["Si", 0.0121, 0.3871, 0.7676], ["N", 0.5445, 0.8056, 0.936], ["Si", 0.3553, 0.3181, 0.5016], ["Si", 0.4784, 0.6759, 0.5429], ["N", 0.2184, 0.9425, 0.7545], ["N", 0.9144, 0.3282, 0.8757], ["N", 0.9698, 0.87, 0.9549], ["N", 0.6179, 0.0412, 0.6941], ["Si", 0.5116, 0.4988, 0.6285], ["Si", 0.3501, 0.0143, 0.7427], ["N", 0.2416, 0.4513, 0.9499], ["Si", 0.9803, 0.4554, 0.8567], ["N", 0.7177, 0.22, 0.9041], ["N", 0.9844, 0.2741, 0.678], ["Si", 0.3905, 0.0946, 0.8881], ["N", 0.1518, 0.0373, 0.5356], ["N", 0.3884, 0.8896, 0.9806], ["N", 0.7915, 0.672, 0.6073], ["N", 0.0047, 0.6685, 0.6694], ["N", 0.3974, 0.7962, 0.562], ["Si", 0.0857, 0.939, 0.9267], ["N", 0.86, 0.3743, 0.7751], ["N", 0.1441, 0.1024, 0.8168], ["N", 0.8645, 0.4744, 0.6542], ["N", 0.4684, 0.9562, 0.489], ["N", 0.0292, 0.6948, 0.8252], ["N", 0.0322, 0.4757, 0.7243], ["N", 0.2378, 0.2577, 0.682], ["N", 0.488, 0.9816, 0.7637], ["N", 0.0182, 0.9351, 0.8236], ["Si", 0.8963, 0.984, 0.6207], ["Si", 0.401, 0.5628, 0.8548], ["Si", 0.0234, 0.6263, 0.7227], ["Si", 0.944, 0.5943, 0.5396], ["N", 0.4542, 0.3581, 0.9481], ["N", 0.2458, 0.8374, 0.4876], ["N", 0.4047, 0.7302, 0.8642], ["N", 0.0779, 0.2586, 0.947], ["Si", 0.7422, 0.3108, 0.7518], ["N", 0.7247, 0.8554, 0.7291], ["Si", 0.0019, 0.4248, 0.6748], ["Si", 0.7517, 0.9895, 0.7075], ["Si", 0.5252, 0.0004, 0.8157], ["N", 0.8716, 0.5404, 0.839], ["N", 0.847, 0.0515, 0.7458], ["Si", 0.7164, 0.5754, 0.5709], ["Si", 0.5699, 0.8551, 0.7459], ["N", 0.8511, 0.3586, 0.468], ["N", 0.5355, 0.7523, 0.782], ["N", 0.5982, 0.4355, 0.668], ["N", 0.9038, 0.6637, 0.7504], ["Si", 0.492, 0.6845, 0.6904], ["Si", 0.007, 0.075, 0.844], ["Si", 0.4964, 0.0898, 0.5106], ["Si", 0.17, 0.6916, 0.8026], ["N", 0.4989, 0.5189, 0.8144], ["Si", 0.7917, 0.2547, 0.8598], ["N", 0.3572, 0.0154, 0.6899], ["N", 0.6523, 0.1892, 0.9762], ["Si", 0.2727, 0.8313, 0.8707], ["Si", 0.7251, 0.405, 0.6389], ["N", 0.9966, 0.8936, 0.4747], ["N", 0.3193, 0.4404, 0.8736], ["N", 0.72, 0.5882, 0.7907], ["N", 0.3465, 0.9464, 0.8931], ["Si", 0.3562, 0.2637, 0.7152], ["Si", 0.008, 0.8152, 0.8555], ["Si", 0.1387, 0.5454, 0.6049], ["N", 0.8171, 0.5059, 0.5399], ["N", 0.1132, 0.6296, 0.9759], ["Si", 0.5031, 0.806, 0.8296], ["N", 0.3751, 0.4188, 0.6253], ["N", 0.6155, 0.3986, 0.7569], ["N", 0.3927, 0.3809, 0.4552], ["N", 0.7483, 0.7762, 0.4747], ["N", 0.9641, 0.0984, 0.5941], ["Si", 0.102, 0.3948, 0.5317], ["N", 0.5067, 0.5684, 0.9011], ["N", 0.7472, 0.9944, 0.9443], ["N", 0.2038, 0.6866, 0.6146]]}, "definitions": "The barrier for holes is the channel's valence edge less the insulator's, and that for electrons is the insulator's conduction edge less the channel's. By our own rule, the glass's valence edge passes over one filled level for every 20 anions, which in oxides usually puts it 0.2 to 0.7 eV under the highest, and with nitrogen can put it further. Its conduction edge passes over up to as many empty levels that are spread over fewer than ten atoms.", "notes_on_the_results": {"why_null": "Most of this design's stacks have no gap, so charge can cross their interfaces and pin the line-up. The mean barriers are left null, as are those of each stack with no gap."}, "run_times": ["r²SCAN and HSE06 on the channel's crystal in our DFT code (8 atoms): 41 s on 16 vCPUs (AMD EPYC).", "melt, quench and vibrations of the glass with PET-MAD, 6 runs (133 atoms): 1,193 to 2,616 s each on 4 vCPUs (AMD EPYC, Intel Xeon).", "r²SCAN relaxation of the glass in our DFT code, 4 runs (133 atoms): 79 to 290 s each on 16 vCPUs (AMD EPYC, Intel Xeon).", "levels of the glass in our DFT code, once with HSE06 and twice with dielectric-dependent PBE0, 4 runs (133 atoms): 159 to 554 s each on 16 vCPUs (AMD EPYC).", "r²SCAN relaxation of the glass in our DFT code, with no result, 2 runs: 426 to 489 s each on 16 vCPUs (AMD EPYC, Intel Xeon).", "melt and quench of the insulator on the channel with PET-MAD, 10 runs (271 atoms): 537 to 2,436 s each on 16 vCPUs (AMD EPYC, Intel Xeon).", "r²SCAN relaxation of the stack in our DFT code, 10 runs (271 atoms): 208 to 810 s each on 16 vCPUs (Intel Xeon)."]}